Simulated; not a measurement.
{"formula": "Tl2HgZnCl6", "space_group": "C2/m", "property": "spin–orbit splittings at the band edges", "method": {"name": "r²SCAN with spin–orbit coupling", "program": "dft", "known_error": "In our tests on 11 semiconductors with no atom heavier than tellurium, r²SCAN's split-off energies were typically 5% under the measured ones (in Carrier and Wei, arXiv:cond-mat/0403409), while its gaps are usually too narrow, and its spin splittings have had only one test against measurement (Sakano et al., arXiv:1205.3005)."}, "notes": ["The bands, and so the gap, were made self-consistent with spin–orbit coupling, with no atom moved.", "The crystal has an inversion, which with time reversal keeps every level twofold, so no band's spins are split.", "Coordinates of k are in the reciprocal axes of the conventional cell.", "The remaining notes are on the crystal's structure and ground state.", "Without spin–orbit coupling, the gap in r²SCAN+rVV10 of a halide of Tl or Pb is typically about 10% too narrow."], "structure": {"cell": {"a": 11.874, "b": 7.058, "c": 7.526, "beta": 125.02}, "sites": [["Tl", "4i", 0.2396, 0, 0.7264], ["Hg", "2a", 0, 0, 0], ["Zn", "2d", 0, 0.5, 0.5], ["Cl", "4i", 0.2445, 0, 0.1629], ["Cl", "8j", 0.0431, 0.2624, 0.3203]], "relaxed_in": "r²SCAN+rVV10", "starting_structure": "a calculated one from the Alexandria database"}, "values": {"r²SCAN_gap_without_the_coupling_eV": 2.16, "r²SCAN_gap_with_the_coupling_eV": 2.15, "valence_top_at": "near k = (0.3, 0.39, −0.39)", "conduction_bottom_at": "Γ", "valence_spin_splitting_meV": 0, "valence_spin_splitting_coefficient_α_eV_Å": 0, "conduction_spin_splitting_meV": 0, "conduction_spin_splitting_coefficient_α_eV_Å": 0}, "ground_state": {"method": "r²SCAN+rVV10", "program": "dft", "energy_above_hull_meV_per_atom": 39, "magnetic_order": "none"}, "notes_on_the_results": {"notes": ["Without the coupling, neither edge is a threefold level that lies clear of the other bands, so no split-off energy is given.", "The remaining notes are on the crystal's structure and ground state.", "The crystal's relaxation began in space group P-1 with 10 atoms in the primitive cell, and ended within 0.03 Å of the higher symmetry of space group C2/m."]}, "run_times": {"this_property": ["r²SCAN single point (10 atoms, 48 k-points): 12 s on 4 vCPUs (Intel Xeon).", "r²SCAN single point (10 atoms, 180 k-points): 11 s on 16 vCPUs (Intel Xeon).", "r²SCAN single point with band energies (10 atoms, 48 k-points, bands at 113 k-points): 17 s on 16 vCPUs (Intel Xeon).", "r²SCAN single point with band energies, 2 runs (10 atoms, 48 k-points): 18 s (bands at 30 k-points) and 19 s (bands at 51 k-points) on 4 vCPUs (Intel Xeon).", "r²SCAN+SOC single point with band energies (10 atoms, 48 k-points, with a search for the band edges over many further k-points): 15 s on 16 vCPUs (Intel Xeon).", "Together these used 15 vCPU-minutes."]}}